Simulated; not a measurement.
{"formula": "SiO2", "space_group": "I-42d", "property": "phonon spectrum", "method": {"name": "harmonic phonons by finite displacements in r²SCAN", "program": "The DFT code for the forces and phonopy 4.13 for the interpolation, with our own scripts for the force constants and sums", "known_error": "In our tests of r²SCAN on insulators without moments, the highest optical frequency at Γ, without any longitudinal shift, was typically 1.3% from the measured one (91 crystals) and the entropy at 298 K 1.2% (62), with nine in ten within about 6 and 4%, but one soft polar mode was 30% too low."}, "notes": ["The force constants are from frozen waves at 10 distinct wavevectors, on a superlattice that is at least 14 Å across.", "The LO–TO splitting is from Born charges and ε∞ found by perturbation theory with r²SCAN.", "The optical frequencies at Γ are without the shift of the longitudinal modes.", "The sums over the modes are given whether or not the crystal survives to each temperature, and leave out anharmonicity and thermal expansion.", "An instability between the calculated wavevectors could be missed, as could a weak one to a uniform strain.", "The Debye temperature is that of a Debye spectrum with the same mean frequency, and can lie far from the usual one, which rests on the sound waves.", "The dispersion's lines are in the reciprocal axes of the conventional cell, and run from Γ up to the wave that doubles the primitive cell. A point with * is interpolated, which is least sure for the lowest branches, and can make a real mode imaginary. At ζ = 0 the longitudinal modes have their shift for that direction.", "Wavevectors q are in the reciprocal axes of the conventional cell.", "The remaining notes are on the crystal's structure and ground state.", "A real form can lie above another if it is made at high pressure or temperature. DFT can also misrank two forms, as r²SCAN puts rutile above anatase, and hcp Co above bcc.", "The gap in r²SCAN is typically 20 to 30% too narrow, by our tests."], "caution": "The crystal's structure or ground state is in some doubt; see the notes after the results.", "structure": {"cell": {"a": 4.951, "c": 7.315}, "sites": [["Si", "4a", 0, 0, 0], ["O", "8d", 0.0972, 0.25, 0.125]], "relaxed_in": "r²SCAN", "starting_structure": "a calculated one from the Materials Project"}, "values": {"has_imaginary_modes": false, "highest_frequency_cm-1": 1237, "optical_frequencies_at_gamma_cm-1": [141, 141, 333, 375, 432, 445, 466, 466, 769, 784, 784, 1080, 1090, 1090, 1131], "highest_longitudinal_frequency_at_gamma_cm-1": 1237, "frequencies_at_zone_boundary_cm-1": {"q = (0, 0, 1)": [36, 36, 293, 293, 329, 329, 350, 350, 397, 397, 618, 618, 821, 821, 1088, 1088, 1199, 1199], "q = (1/2, 0, 1/2)": [49, 52, 185, 249, 290, 324, 340, 396, 434, 454, 501, 733, 784, 813, 1082, 1089, 1185, 1196], "q = (1/2, 1/2, 0)": [102, 102, 246, 246, 302, 302, 354, 354, 424, 424, 632, 632, 808, 808, 1083, 1083, 1199, 1199]}, "dispersion_cm-1": {"(ζ, 0, 0)": {"ζ = 0": [0, 0, 0, 141, 143, 333, 375, 432, 445, 466, 521, 769, 784, 800, 1080, 1090, 1131, 1237], "ζ = 1/4*": [39, 73, 101, 172, 173, 347, 360, 426, 429, 467, 520, 758, 777, 812, 1079, 1091, 1147, 1228], "ζ = 1/2": [44, 154, 188, 235, 239, 293, 365, 406, 422, 455, 539, 698, 793, 828, 1082, 1089, 1176, 1209], "ζ = 3/4*": [48, 149, 245, 253, 301, 308, 354, 383, 409, 426, 583, 641, 813, 831, 1085, 1088, 1194, 1198], "ζ = 1": [36, 36, 293, 293, 329, 329, 350, 350, 397, 397, 618, 618, 821, 821, 1088, 1088, 1199, 1199]}, "(ζ, ζ, 0)": {"ζ = 0": [0, 0, 0, 141, 143, 333, 375, 432, 445, 466, 521, 769, 784, 800, 1080, 1090, 1131, 1237], "ζ = 1/8*": [46, 56, 60, 151, 166, 340, 368, 431, 436, 459, 532, 767, 775, 803, 1080, 1089, 1140, 1234], "ζ = 1/4": [86, 92, 115, 188, 221, 348, 353, 418, 426, 441, 557, 730, 785, 808, 1081, 1087, 1159, 1226], "ζ = 3/8*": [99, 100, 185, 240, 283, 313, 345, 399, 414, 430, 591, 681, 798, 811, 1081, 1085, 1180, 1214], "ζ = 1/2": [102, 102, 246, 246, 302, 302, 354, 354, 424, 424, 632, 632, 808, 808, 1083, 1083, 1199, 1199]}, "(0, 0, ζ)": {"ζ = 0": [0, 0, 0, 141, 141, 333, 375, 432, 466, 466, 524, 769, 784, 784, 1090, 1090, 1131, 1236], "ζ = 1/4*": [31, 31, 74, 163, 163, 343, 375, 426, 457, 457, 529, 755, 789, 789, 1090, 1090, 1139, 1234], "ζ = 1/2": [40, 40, 151, 216, 216, 366, 370, 412, 431, 431, 545, 717, 803, 803, 1089, 1089, 1157, 1227], "ζ = 3/4*": [38, 38, 226, 279, 279, 343, 387, 391, 391, 402, 575, 668, 816, 816, 1088, 1088, 1179, 1215], "ζ = 1": [36, 36, 293, 293, 329, 329, 350, 350, 397, 397, 618, 618, 821, 821, 1088, 1088, 1199, 1199]}}, "density_of_states": {"bin_width_cm-1": 100, "percent_of_modes": [6, 11, 11, 15, 12, 5, 3, 6, 8, 0, 11, 6, 5]}, "mean_frequency_cm-1": 568, "mean_frequency_by_element_cm-1": {"Si": 612, "O": 545}, "debye_temperature_of_the_mean_frequency_K": 1089, "widest_gap_cm-1": 247, "branch_groups": [{"branches": 10, "range_cm-1": [0, 467], "kinetic_energy_percent": {"O": 77, "Si": 23}}, {"branches": 4, "range_cm-1": [501, 832], "kinetic_energy_percent": {"Si": 70, "O": 30}}, {"branches": 2, "range_cm-1": [1079, 1091], "kinetic_energy_percent": {"O": 76, "Si": 24}}, {"branches": 2, "range_cm-1": [1131, 1237], "kinetic_energy_percent": {"O": 80, "Si": 20}}], "zero_point_energy_meV_per_atom": 105.6, "vibrational_free_energy_meV_per_atom": {"50 K": 105, "100 K": 104, "200 K": 98, "298 K": 86, "600 K": 22, "1000 K": -112}, "vibrational_entropy_J_per_K_mol_atoms": {"50 K": 1.0, "100 K": 3.4, "200 K": 8.8, "298 K": 13.9, "600 K": 26.4, "1000 K": 37.7}, "isochoric_heat_capacity_J_per_K_mol_atoms": {"50 K": 2.0, "100 K": 5.2, "200 K": 10.8, "298 K": 14.7, "600 K": 20.7, "1000 K": 23.2}, "isochoric_specific_heat_at_298_K_J_per_g_K": 0.732, "mean_on_site_force_constant_N_per_m": {"Si": 797, "O": 420}, "rms_displacement_along_one_axis_at_298_K_Å": {"Si": 0.082, "O": 0.113}, "rms_displacement_along_one_axis_at_0_K_Å": {"Si": 0.043, "O": 0.061}, "rms_displacement_by_axis_at_298_K_Å": {"Si": {"c": 0.08, "perpendicular to c": 0.083}, "O": {"c": 0.119, "perpendicular to c": 0.11}}}, "measured": ["Measured on SiO2 (amorphous): Debye temperature 492 K (low-temperature limit).", "Measured on SiO2 (amorphous): Debye temperature 498.5 K (298 K, from elastic constants, ultrasonic pulse).", "Measured on SiO2 (quartz, P3121): Debye temperature 586 K (single crystal).", "Measured on SiO2 (α-quartz, P3121): heat capacity 44.7 J/(mol K) (293 K).", "Measured on SiO2 (α): heat capacity 44.43 J/(mol K) (298 K).", "Measured on SiO2 (alpha, P3121): heat capacity 44.43 J/(mol K) (298 K).", "Measured on SiO2 (rutile (stishovite), P42/mnm): highest zone-centre phonon 967 cm⁻¹ (Raman scattering).", "Measured on SiO2 (P42/mnm): highest zone-centre phonon 966.2 cm⁻¹ (Raman).", "Measured on SiO2 (alpha, P3121): standard entropy 13.95 J/(K·mol of atoms) (298 K).", "Measured on SiO2 (phase not stated): standard entropy 41.84 J/(mol K) (298 K).", "Measured on SiO2 (cristobalite): standard entropy 42.7 J/(mol K), or 14.2 J/(K·mol of atoms) (298 K)."], "ground_state": {"method": "r²SCAN", "program": "dft", "energy_above_hull_meV_per_atom": 6, "magnetic_order": "none"}, "notes_on_the_results": {"notes": ["The zone's boundary is listed only where a wave doubles the cell. The softest mode there has 78% of its kinetic energy on O and 22% on Si. O moves furthest.", "The remaining notes are on the crystal's structure and ground state.", "The crystal lies 6 meV per atom above another structure of this formula, a measured one (COD 9005017) in space group P3_221."]}, "run_times": {"this_property": ["r²SCAN single point, 54 runs: from 5 s (6 atoms, 128 k-points) to 22 s (24 atoms, 32 k-points) on 4 vCPUs (AMD EPYC), summing to 12 min.", "r²SCAN DFPT permittivity and Born charges with their ground state (6 atoms, 5×5×5 k-mesh, further k-points of its own for the field's response): 7 s on 4 vCPUs (AMD EPYC).", "phonopy, phonon spectrum and thermal properties from given force constants (6 atoms): 3 s on 4 vCPUs (AMD EPYC).", "phonopy, phonon density of states from given force constants (6 atoms): 2 s on 4 vCPUs (Intel Xeon).", "phonopy, phonon dispersion from given force constants (6 atoms): 1 s on 4 vCPUs (Intel Xeon).", "Together these used 48 vCPU-minutes."]}}